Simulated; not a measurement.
{"material": "amorphous Sn₈₀In₁₂W₈ oxide", "nominal_atomic_percent": {"In": 3.97, "O": 66.89, "Sn": 26.49, "W": 2.65}, "how_its_cells_were_made": "The learned potential PET-MAD-S 1.6 cooled 6 melts of about 100 atoms (starting temperature 3300 to 3700 K) at 72 to 82 K/ps, with its pressure corrected to DFT's, to 45% of their starting temperature, and then to 300 K in a few ps. VASP, in r²SCAN+rVV10 without spin, then relaxed each glass's atoms and volume at 0 K. Springs kept the hot anions from pairing. So fast a quench leaves more disorder than a real glass has, and the composition may really crystallise or unmix.", "cell": "Number 4 of 6. One cell's values scatter about the glass's.", "atoms_in_the_cell": {"In": 4, "O": 69, "Sn": 27, "W": 3}, "structure": {"method": "A learned potential's quench, last relaxed in r²SCAN+rVV10 by our DFT code.", "cubic_cell_side_angstrom": 10.955, "positions_angstrom": {"In": [[6.14, 0.39, 10.39], [1.92, 3.74, 1.6], [7.51, 5.89, 9.19], [8.27, 1.65, 5.39]], "O": [[2.47, 5.43, 5.49], [0.94, 7.68, 1.28], [4.76, 4.23, 5.67], [2.78, 7.83, 10.04], [9.54, 8.3, 1.79], [7.42, 9.66, 2.32], [9.23, 5.45, 8.04], [1.65, 10.41, 10.72], [9.2, 6.94, 10.19], [4.04, 9.21, 8.13], [5.03, 6.88, 5.7], [3.65, 4.38, 8.77], [4.04, 0.71, 10.19], [10.16, 10.68, 3.35], [6.48, 9.33, 9.76], [4.89, 9.4, 4.16], [6.45, 4.5, 7.96], [4.85, 1.45, 3.93], [7.34, 4.94, 0.07], [6.35, 3.45, 1.95], [10.79, 5.48, 4.79], [7.88, 0.96, 0.44], [6.43, 2.55, 10.0], [5.24, 0.46, 1.56], [3.53, 3.94, 3.14], [2.49, 8.59, 6.03], [0.34, 8.61, 4.19], [7.78, 5.65, 5.58], [4.21, 3.49, 0.42], [9.42, 3.5, 9.93], [9.22, 2.64, 1.89], [4.79, 6.24, 10.46], [6.36, 1.81, 6.07], [1.73, 3.23, 10.49], [0.09, 3.72, 6.93], [4.78, 6.26, 2.36], [8.72, 8.6, 4.71], [0.41, 8.47, 9.35], [10.79, 1.23, 9.37], [1.88, 2.22, 8.21], [1.33, 10.36, 8.15], [5.98, 7.02, 8.3], [2.77, 1.62, 1.76], [8.69, 10.74, 6.24], [9.15, 3.38, 4.63], [6.76, 7.31, 3.76], [8.91, 6.0, 2.39], [9.34, 9.98, 9.22], [8.54, 2.78, 7.16], [10.6, 9.0, 6.72], [2.42, 2.35, 5.56], [0.01, 4.79, 1.37], [6.41, 9.22, 6.47], [7.62, 0.93, 3.54], [2.65, 6.99, 3.55], [2.56, 5.69, 0.85], [7.03, 0.56, 8.46], [2.34, 9.6, 2.32], [0.28, 0.38, 5.58], [0.65, 5.49, 9.42], [6.9, 7.31, 1.02], [10.38, 10.59, 0.76], [0.79, 6.94, 7.1], [4.31, 8.93, 0.73], [0.74, 3.34, 3.4], [3.24, 6.62, 7.95], [8.43, 7.91, 7.6], [4.64, 2.2, 7.87], [3.65, 0.21, 6.2]], "Sn": [[7.28, 7.51, 5.77], [2.11, 8.4, 8.09], [8.0, 3.02, 0.27], [1.23, 3.9, 5.25], [0.34, 9.37, 2.23], [2.65, 5.77, 9.79], [3.23, 10.78, 0.92], [9.21, 4.52, 6.31], [4.13, 5.62, 4.19], [6.69, 2.5, 7.99], [4.59, 2.44, 2.2], [8.93, 0.53, 2.02], [0.25, 3.38, 9.08], [9.9, 4.27, 3.01], [1.8, 0.79, 6.8], [5.52, 5.06, 0.92], [4.44, 2.16, 5.8], [1.31, 7.11, 5.13], [10.28, 6.56, 0.83], [4.8, 5.51, 7.35], [5.97, 10.76, 3.34], [4.87, 8.13, 9.71], [3.47, 2.54, 9.53], [3.02, 7.54, 1.61], [7.69, 9.73, 8.06], [4.4, 9.23, 6.09], [10.25, 7.1, 8.43]], "W": [[10.07, 9.82, 5.33], [0.05, 10.49, 9.79], [7.8, 7.79, 2.4]]}}, "density": {"method": "The volume that VASP's r²SCAN+rVV10 gave after the learned potential's quench.", "known_error": "It was 4% from the measured density (root mean square) in 45 oxide glasses and dense films.", "g_per_cm3": 6.72}, "thermal_conductivity": {"method": "Calculated by the harmonic theory of Allen and Feldman, in r²SCAN+rVV10 without spin, by our plane-wave PAW DFT code. That relaxed the cell's atoms again at its volume, to 0.003 eV/Å, and found its force constants by perturbation theory, at 500 eV and Γ. They were interpolated to 4×4×4 wavevectors, with the long-ranged forces of the Born charges. A mode's diffusivity sums its couplings to the others by the heat flux, and we gave that sum's delta function a Gaussian's standard deviation of 1.1 meV, which is four spacings of the lower half of the modes. The modes have Bose–Einstein statistics, and the structure is frozen at every temperature. Anharmonicity, the long free paths of sound waves, any electrons' heat and a film's interfaces are left out.", "known_error": "It usually reads low, and it failed its check on films. For about 55 bulk oxide glasses at room temperature, it gave a median 0.8 of the measured value, and 0.65 to 1.1 for eight in ten. About a quarter of those were measured as diffusivities, which we multiplied by our own heat capacities. For 19 oxide and nitride films the median was 0.8 too, but that range was 0.5 to 1.6, and it predicted the changes between one laboratory's films no better than assuming none. In–Zn and In–Ga–Zn oxides read 0.45 to 0.75, and no oxide of Hf or Zr could be checked. Other temperatures are nearly unchecked, and the cold values can be much lower still, as Si₃N₄'s was at 100 K.", "at_300_k_w_per_m_k": 0.778, "along_x_y_and_z_at_300_k_w_per_m_k": [0.774, 0.79, 0.769], "by_temperature_w_per_m_k": {"100 K": 0.415, "150 K": 0.559, "200 K": 0.659, "250 K": 0.729, "300 K": 0.778, "400 K": 0.839, "500 K": 0.872, "600 K": 0.892}}, "dielectric_response": {"method": "Perturbation theory in r²SCAN+rVV10 by our DFT code, on a shifted 2×2×2 mesh, with the ions' part from the harmonic modes at Γ. One soft mode can dominate that part in a cell.", "known_error": "These weren't themselves checked against measurements. In 356 oxide cells both constants were a median 2% above those of a method in VASP, whose static constant erred by about 25% against measured oxides. That one was 1.6 to 1.8 times too high for five of nine films with much La or Zr, and only 0.4 to 0.6 of the four highest measured constants, those of Nb₂O₅, SrTa₂O₆, LaLuO₃ and a bismuth borate.", "electronic_dielectric_constant": 4.35, "static_dielectric_constant": 16.5, "mean_born_charges_e": {"In": 3.47, "O": -2.11, "Sn": 4.22, "W": 6.02}}, "run_times": ["r²SCAN+rVV10 relaxation, perturbation theory with a field and Allen–Feldman sums in our DFT code (103 atoms): 613 s on 16 vCPUs (AMD EPYC)."]}